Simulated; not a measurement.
{"material": "amorphous Ta₂O₅", "defect": "Re in place of Ta", "method": "These results are calculated by density functional theory, in the hybrid HSE06 unless a key names another functional. The film is modelled by 6 periodic cells, with no surface, which were chosen from 8 for a low energy and a wide gap. First the learned potential PET-MAD-S 1.6 quenched them from the melt at about 70 K/ps, with springs to keep hot anions from pairing. r²SCAN then aged each by keeping whichever of over 100 local disturbances lowered it, and r²SCAN+rVV10 relaxed it to zero stress. Plain r²SCAN then relaxed its atoms once more. Each site is a random Ta atom of a cell. The film only relaxes about the defect, and isn't melted or annealed with it, so an impurity that was there during growth may be bonded otherwise. Our plane-wave PAW DFT code relaxed each charge at fixed volume and spin, first in r²SCAN (500 eV) from distorted starts and from the neighbouring charges' structures, and then in HSE06 (450 eV) from the best of those, at Γ. Spin–orbit coupling and zero-point motion are left out. Charged cells have Kumagai and Oba's correction, and vertical levels that of Gake et al., both in our own code, with the film's dielectric constants from perturbation theory in r²SCAN, at Γ in one to three of its cells.", "known_error": "In our tests, mostly on vacancies, H and main-group guests in oxides and nitrides, a site's thermodynamic level in HSE06 moved by 0.05 eV in VASP at the same structures (root mean square), by 0.2 in a cell four times as large, and by 0.2 with 60% more starts, which moved a mean of six sites by 0.1. Most hardly moved, and a few by 1 eV or more. Those starts moved HSE06's vertical levels by 0.4 eV, and formation energies in both HSE06 and r²SCAN by 0.2, apart from two sites in Si₃N₄. Where we compared them, HSE06's gaps of such cells lay from about 1.5 eV under measured ones (SiO₂ and AlN) to about 1 over (Nb₂O₅), so whether a level near an edge is in a real film's gap isn't settled.", "check_against_measurements": "In HSE06, eleven vertical levels in amorphous oxides were 0.9 eV from measured absorption, photoemission and detrapping energies (root mean square), which misses our bar of 0.6, though an absorption also has the attraction that these leave out. The error in a change was 1.2 eV, against 2.1 for predicting none. HSE06's thermodynamic levels in two silicate glasses failed against redox potentials in melts: under 80% of pairs were in order, and changes were worse than predicting none. A melt compensates each charge and these cells don't, and the errors follow the defect's charge, by about 1 eV for each unit.", "definitions": "A level is the Fermi level at which two relaxed charges are equal in energy, whatever barrier lies between them. A vertical level keeps the atoms of its first charge, and has no attraction between electron and hole. Each method's edges are its own highest filled and lowest empty levels of the same cell with nothing added. They can be tail states, and they and the film's own traps can lie on the miscoordinated atoms that a fast quench leaves. U is the level at which a charge gains an electron less that at which it loses one. It is given only at sites where every carrier is on or beside the defect, and the spin on the Re changes in both steps with no bond between anions made or broken, so its mean needn't be the difference of the mean levels. A carrier counts as spread if under about half of it lies in a sphere of 15 atoms' volume. So small a cell can't hold a shallow, hydrogen-like state. A state with no unpaired electron is spin-restricted. Each method has its own state of each charge, which is the lowest that it found, except that one with a spread carrier has to be 0.7 eV lower to count, and one with a carrier trapped elsewhere 0.5 eV. Charges that weren't tried can be lower, as the film itself can trap further carriers. A bond is any contact within 0.45 Å of the covalent radii's sum that no third atom bridges at over 80°. Formation energies have the Fermi level at the method's own valence edge, and exchange atoms with hcp Re and bcc Ta. They leave out what the glass itself gained, where undoing the defect shows a gain. If the Re held all the change, its formal valence would be the charge plus 5. An atom's spin or share is that in its Voronoi cell.", "charges_tried": ["+2", "+1", "0", "−1", "−2"], "site": "4 of 6", "place_angstrom": [6.02, 10.81, 4.24], "bonds_of_the_Ta_that_was_there_in_r2scan": "O at 1.83, O at 1.87, O at 2.03, O at 2.06, O at 2.07, O at 2.08 Å", "the_host_cells_atoms_by_number_of_bonds_in_r2scan": {"O": {"2": 60, "3": 15}, "Ta": {"4": 1, "5": 14, "6": 14, "7": 1}}, "structure_before_relaxing_made_from_the_r2scan_host": {"lattice_angstrom": [[11.385, -0.149, 0.019], [-0.15, 11.592, -0.033], [0.018, -0.032, 11.585]], "positions_angstrom": {"O1": [10.08, 2.67, 7.03], "O2": [6.6, 0.81, 3.03], "O3": [1.36, 6.99, 7.25], "O4": [3.78, 0.42, 7.86], "O5": [0.48, 7.33, 9.8], "O6": [8.26, 4.22, 11.68], "O7": [0.49, 2.14, 9.58], "O8": [6.89, 9.37, 9.47], "O9": [7.6, 3.61, 7.08], "O10": [2.51, 10.36, 0.51], "O11": [4.69, 9.65, 7.81], "O12": [7.02, 8.35, 1.96], "O13": [11.04, 9.82, 5.12], "O14": [7.84, -1.3, 3.63], "O15": [6.18, 9.3, 5.57], "O16": [6.3, 3.47, 1.63], "O17": [4.39, 12.11, 4.33], "O18": [3.3, 6.65, 11.03], "O19": [7.62, 5.57, 5.23], "O20": [2.9, 8.93, 9.8], "O21": [3.16, 3.26, 3.51], "O22": [10.96, 4.2, 2.57], "O23": [5.86, 11.61, 6.14], "O24": [5.0, 9.76, 3.15], "O25": [5.49, 5.91, 6.39], "O26": [0.71, 3.21, 4.6], "O27": [2.99, 5.38, 8.45], "O28": [10.39, 6.23, 0.28], "O29": [1.05, 8.03, 0.74], "O30": [7.23, 1.32, 10.94], "O31": [9.91, 0.61, 10.91], "O32": [1.83, 5.92, 3.08], "O33": [3.13, 7.97, 2.15], "O34": [2.7, 1.44, 5.53], "O35": [10.83, 11.57, 8.2], "O36": [8.93, 3.02, 9.53], "O37": [5.44, 6.15, 1.56], "O38": [9.92, 4.56, 5.12], "O39": [10.57, 9.06, 7.38], "O40": [4.81, 8.71, 12.05], "O41": [4.74, -0.13, -0.85], "O42": [8.76, 2.34, 4.22], "O43": [1.4, 4.73, 10.34], "O44": [5.26, 4.44, 10.68], "O45": [5.44, 7.28, 4.06], "O46": [7.19, 8.03, 7.38], "O47": [10.53, 6.99, 5.65], "O48": [8.61, 5.39, 2.57], "O49": [8.7, 2.24, 1.59], "O50": [7.46, 10.57, 0.38], "O51": [10.63, 3.26, 0.09], "O52": [1.69, 3.47, 1.33], "O53": [5.51, 6.9, 9.08], "O54": [4.97, 2.94, 6.67], "O55": [10.93, 4.89, 8.23], "O56": [8.29, 5.77, 8.56], "O57": [1.56, 8.15, 4.63], "O58": [6.59, 11.63, 8.61], "O59": [1.82, 9.71, 7.11], "O60": [1.99, 11.42, 9.68], "O61": [3.05, 2.33, 10.8], "O62": [9.18, 7.98, 10.01], "O63": [1.12, 0.97, 0.16], "O64": [9.67, 8.7, 1.1], "O65": [7.14, 6.5, 11.04], "O66": [0.72, 9.73, 2.76], "O67": [3.63, 1.03, 1.75], "O68": [6.24, 3.42, 4.28], "O69": [1.26, 0.86, 3.19], "O70": [10.63, 0.6, 5.22], "O71": [8.32, 10.63, 6.8], "O72": [10.82, 6.96, 3.08], "O73": [11.19, 9.85, 10.6], "O74": [8.25, 7.74, 4.51], "O75": [9.77, 11.05, 2.4], "Ta76": [10.14, 10.75, 6.67], "Ta77": [4.39, 1.2, 6.33], "Ta78": [9.17, 4.08, 8.09], "Ta79": [3.07, 0.58, 0.01], "Ta80": [1.41, 4.15, 3.03], "Ta81": [7.3, 2.46, 2.95], "Ta82": [11.18, 10.98, 3.55], "Ta83": [1.27, 3.03, 11.06], "Ta84": [6.26, 4.25, 5.96], "Ta85": [4.24, 5.78, 9.75], "Ta86": [8.92, 2.14, 11.29], "Ta87": [6.42, 4.98, 0.48], "Ta88": [9.8, 4.78, 1.17], "Ta89": [3.02, 1.44, 3.56], "Ta90": [6.43, 11.18, 10.41], "Ta91": [1.08, 5.91, 8.8], "Ta92": [5.16, 7.96, 2.25], "Ta93": [10.33, 2.7, 5.2], "Ta94": [8.29, 9.75, 1.81], "Ta95": [1.19, 7.81, 2.8], "Ta96": [0.49, 8.29, 6.22], "Ta97": [10.72, 8.1, 11.14], "Ta98": [2.96, 10.22, 8.42], "Ta99": [6.54, 9.98, 7.49], "Ta100": [7.51, 7.32, 9.38], "Ta101": [2.94, 8.55, 11.71], "Ta102": [0.22, 0.26, 10.04], "Ta103": [6.63, 7.31, 5.51], "Ta104": [9.4, 6.22, 4.26], "Re105": [6.02, 10.81, 4.24]}}, "gap_in_hse06_ev": 5.05, "gap_in_r2scan_ev": 3.94, "levels": [{"charges": "+2/+1", "above_valence_edge_in_hse06_ev": 2.21, "below_conduction_edge_in_hse06_ev": 2.84, "above_valence_edge_in_r2scan_ev": 1.68}, {"charges": "+1/0", "above_valence_edge_in_hse06_ev": 2.99, "below_conduction_edge_in_hse06_ev": 2.06, "above_valence_edge_in_r2scan_ev": 2.38}, {"charges": "0/−1", "above_valence_edge_in_hse06_ev": 3.68, "below_conduction_edge_in_hse06_ev": 1.37, "above_valence_edge_in_r2scan_ev": 3.02}, {"charges": "−1/−2", "above_valence_edge_in_hse06_ev": 5.17, "below_conduction_edge_in_hse06_ev": -0.12, "above_valence_edge_in_r2scan_ev": 4.19, "notes_on_hse06": ["Here it lies above the conduction edge, so charge −2 is at best metastable."]}], "vertical_levels": [{"from_charge": "+2", "to_charge": "+1", "above_valence_edge_in_hse06_ev": 3.19, "below_conduction_edge_in_hse06_ev": 1.86}, {"from_charge": "+1", "to_charge": "+2", "above_valence_edge_in_hse06_ev": 1.19, "below_conduction_edge_in_hse06_ev": 3.86}, {"from_charge": "+1", "to_charge": "0", "above_valence_edge_in_hse06_ev": 4.13, "below_conduction_edge_in_hse06_ev": 0.93}, {"from_charge": "0", "to_charge": "+1", "above_valence_edge_in_hse06_ev": 1.92, "below_conduction_edge_in_hse06_ev": 3.13}, {"from_charge": "0", "to_charge": "−1", "above_valence_edge_in_hse06_ev": 4.97, "below_conduction_edge_in_hse06_ev": 0.08}, {"from_charge": "−1", "to_charge": "0", "above_valence_edge_in_hse06_ev": 2.45, "below_conduction_edge_in_hse06_ev": 2.61}, {"from_charge": "−2", "to_charge": "−1", "above_valence_edge_in_hse06_ev": 3.12, "below_conduction_edge_in_hse06_ev": 1.93}], "u_by_charge_in_hse06_ev": {"+1": 0.77, "0": 0.69, "−1": 1.49}, "states_in_hse06": [{"charge": "+2", "unpaired_electrons": 0, "lowest_of_the_charges_tried_at_fermi_levels": "below 2.21 eV", "formation_energy_in_r2scan_ev": 1.8, "correction_included_in_hse06_ev": 0.28, "bonds_of_the_added_Re": "O at 1.71, O at 1.73, O at 1.88, O at 1.93, O at 1.96, O at 2.02 Å", "unpaired_electrons_tried_in_either_method": [0], "starts": {"HSE06": 1, "r²SCAN": 7}, "largest_force_ev_per_angstrom": 0.029, "relaxed_positions_of_atoms_that_moved_over_0.15_angstrom": {"O2": [6.42, 0.79, 3.25], "O12": [6.96, 8.44, 2.07], "O14": [7.64, -1.22, 3.7], "O17": [4.24, 11.88, 4.41], "O23": [5.93, 11.7, 6.0], "O49": [8.54, 2.02, 1.57], "O75": [9.63, 10.94, 2.55]}}, {"charge": "+1", "unpaired_electrons": 1, "carriers": "on or beside the defect", "lowest_of_the_charges_tried_at_fermi_levels": "above 2.21 eV and below 2.99 eV", "formation_energy_in_r2scan_ev": 3.47, "correction_included_in_hse06_ev": 0.06, "bonds_of_the_added_Re": "O at 1.73, O at 1.79, O at 1.93, O at 1.96, O at 2.04, O at 2.06 Å", "atoms_with_most_spin": [{"atom": "Re105", "spin": 0.66}, {"atom": "O24", "spin": 0.17, "from_the_added_atom_angstrom": 1.8, "bonds": "Re at 1.79, Ta at 2.09 Å"}], "unpaired_electrons_tried_in_either_method": [1], "starts": {"HSE06": 1, "r²SCAN": 8}, "largest_force_ev_per_angstrom": 0.016, "relaxed_positions_of_atoms_that_moved_over_0.15_angstrom": {"O2": [6.45, 0.76, 3.04], "O12": [6.99, 8.5, 2.08], "O14": [7.73, -1.16, 3.74], "O17": [4.34, 11.97, 4.39], "O49": [8.59, 2.09, 1.57], "O75": [9.69, 10.99, 2.52]}}, {"charge": "0", "unpaired_electrons": 2, "carriers": "on or beside the defect", "lowest_of_the_charges_tried_at_fermi_levels": "above 2.99 eV and below 3.68 eV", "formation_energy_in_r2scan_ev": 5.85, "bonds_of_the_added_Re": "O at 1.82, O at 1.82, O at 1.97, O at 1.99, O at 2.03, O at 2.10 Å", "atoms_with_most_spin": [{"atom": "Re105", "spin": 1.36}, {"atom": "O24", "spin": 0.14, "from_the_added_atom_angstrom": 1.8, "bonds": "Re at 1.82, Ta at 1.99 Å"}, {"atom": "O14", "spin": 0.13, "from_the_added_atom_angstrom": 1.8, "bonds": "Re at 1.82, Ta at 2.00 Å"}], "other_minima": [{"uncorrected_energy_over_this_in_hse06_ev": 0.42, "unpaired_electrons": 0}], "unpaired_electrons_tried_in_either_method": [0, 2], "starts": {"HSE06": 2, "r²SCAN": 12}, "largest_force_ev_per_angstrom": 0.045, "relaxed_positions_of_atoms_that_moved_over_0.15_angstrom": {"O2": [6.37, 0.84, 3.11], "O17": [4.18, 11.83, 4.46], "O34": [2.79, 1.67, 5.54], "O49": [8.56, 2.04, 1.56]}}, {"charge": "−1", "unpaired_electrons": 3, "carriers": "on or beside the defect", "lowest_of_the_charges_tried_at_fermi_levels": "above 3.68 eV", "formation_energy_in_r2scan_ev": 8.87, "correction_included_in_hse06_ev": 0.07, "bonds_of_the_added_Re": "O at 1.92, O at 1.94, O at 2.01, O at 2.02, O at 2.03, O at 2.07 Å", "atoms_with_most_spin": [{"atom": "Re105", "spin": 2.13}, {"atom": "O14", "spin": 0.15, "from_the_added_atom_angstrom": 1.9, "bonds": "Ta at 1.89, Re at 1.94 Å"}, {"atom": "O24", "spin": 0.14, "from_the_added_atom_angstrom": 1.9, "bonds": "Ta at 1.86, Re at 1.92 Å"}], "other_minima": [{"uncorrected_energy_over_this_in_hse06_ev": 0.53, "unpaired_electrons": 1}], "unpaired_electrons_tried_in_either_method": [1, 3], "starts": {"HSE06": 3, "r²SCAN": 14}, "largest_force_ev_per_angstrom": 0.038, "relaxed_positions_of_atoms_that_moved_over_0.15_angstrom": {"O2": [6.32, 0.91, 3.14], "O12": [7.12, 8.26, 1.83], "O17": [4.16, 11.77, 4.52], "O23": [5.97, 11.72, 6.13], "O24": [5.2, 9.81, 2.83], "O34": [2.84, 1.7, 5.55], "O40": [4.79, 8.63, 11.91], "O49": [8.56, 2.04, 1.57]}}, {"charge": "−2", "unpaired_electrons": 0, "carriers": "on or beside the defect", "formation_energy_in_r2scan_ev": 13.06, "correction_included_in_hse06_ev": 0.22, "bonds_of_the_added_Re": "O at 1.91, O at 1.95, O at 2.00, O at 2.01, O at 2.10, O at 2.20 Å", "other_minima": [{"uncorrected_energy_over_this_in_hse06_ev": -0.24, "unpaired_electrons": 2, "carriers": "some trapped elsewhere in the film"}, {"uncorrected_energy_over_this_in_hse06_ev": -0.24, "unpaired_electrons": 4, "carriers": "some trapped elsewhere in the film"}], "unpaired_electrons_tried_in_either_method": [0, 2, 4], "starts": {"HSE06": 3, "r²SCAN": 14}, "largest_force_ev_per_angstrom": 0.045, "relaxed_positions_of_atoms_that_moved_over_0.15_angstrom": {"O2": [5.78, 1.24, 3.28], "O4": [3.6, 0.53, 7.84], "O6": [8.3, 4.17, 11.85], "O9": [7.77, 3.7, 7.01], "O12": [6.99, 8.58, 2.01], "O13": [11.22, 9.84, 5.19], "O14": [7.43, -0.7, 3.32], "O16": [6.3, 3.62, 1.74], "O17": [3.69, 11.28, 5.11], "O19": [7.69, 5.71, 5.33], "O21": [3.08, 2.92, 3.12], "O22": [10.97, 3.99, 2.59], "O23": [6.06, 11.73, 6.08], "O24": [4.81, 9.79, 3.11], "O26": [0.68, 3.03, 4.56], "O30": [7.19, 1.35, 10.74], "O32": [1.88, 5.75, 3.19], "O34": [3.57, 2.12, 5.26], "O37": [5.55, 6.29, 1.51], "O43": [1.37, 4.63, 10.22], "O49": [8.34, 1.92, 1.56], "O52": [1.61, 3.71, 1.17], "O54": [5.3, 2.93, 6.97], "O66": [0.69, 9.54, 2.8], "O67": [3.74, 0.82, 1.65], "O68": [6.29, 3.62, 4.37], "O69": [1.7, 0.51, 3.48], "O72": [10.85, 6.79, 3.04], "O75": [9.84, 10.98, 2.58], "Ta77": [4.62, 1.18, 6.48], "Ta80": [1.54, 3.94, 3.02], "Ta81": [7.13, 2.49, 2.99], "Ta82": [11.38, 10.89, 3.6], "Ta89": [3.57, 1.04, 3.65], "Ta92": [5.13, 8.15, 2.26], "Ta94": [8.2, 10.01, 1.86], "Ta95": [1.24, 7.62, 2.83], "Ta97": [10.65, 8.11, 11.27], "Re105": [5.61, 11.09, 4.25]}}]}